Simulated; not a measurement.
{"formula": "USi2", "space_group": "I4_1/amd", "property": "relaxed structure and ground state", "method": {"name": "r²SCAN+D4", "program": "dft", "in_general": "The crystal is relaxed with density functional theory in a plane-wave PAW code, using r²SCAN+D4, with spin. That is r²SCAN, a meta-GGA functional, with the D4 correction for dispersion forces. DFT starts from a learned potential's guess (PET-MAD or PET-OMat) where that lies near the starting structure, and from the starting structure too where the guess goes far. A few collinear magnetic orders are tried wherever a moment survives, and the relaxation keeps the starting symmetry unless such an order lowers it. All this is at 0 K, for perfectly ordered crystals, without zero-point energy, spin–orbit coupling or a Hubbard U. D4 adds an attraction between pairs of atoms, whose strength goes by their elements, their numbers of neighbours and their estimated charges, and a term for triples. For many elements the pairs' strength can change abruptly with the number of neighbours, which put steps of up to 40 meV per atom in the energies of their measured crystals as we scaled the cells. Such steps turned up with Be, Na, Mg, K, Ca, Cr, Mn, Fe, Co, Ni, Rb, Sr, Tc, Ru, Pd, In, Sn, Cs, Ba, Eu, Re, Os, Tl and Pb, though seldom with some of them. Smaller ones, of up to about 7 meV per atom, also turned up with some of the other elements, most often Mo and W.", "caveats": ["The moments on uranium are the spins alone, without the orbital moment, which opposes the spin and is usually as large or larger. The real moments on uranium, and their order, may be quite different, and in many such metals they vanish.", "Spin–orbit coupling, which is left out, splits the 5f bands of uranium, and DFT can miss strong correlation in them, so the real states at the Fermi level may be quite different.", "In our tests, r²SCAN's volumes for metals with moments on uranium ran from 4% too small to 7% too large.", "Real samples usually lack some of their Si. This is the ideal structure, with none missing."]}, "notes": ["A partly filled 5f shell has several states in r²SCAN, and a calculation can end in one that is up to 0.1 eV per atom above the lowest, with another gap and another ranking of the magnetic orders. In our tests, r²SCAN's volumes for metals with moments on uranium ran from 4% too small to 7% too large.", "The moments on uranium are the spins alone, without the orbital moment, which opposes the spin and is usually as large or larger. The real moments on uranium, and their order, may be quite different, and in many such metals they vanish.", "Uranium has no stable isotope, so this crystal is radioactive."], "caution": "Some of these results are doubtful; see the notes after them.", "values": {"volume_Å3_per_atom": 18.48, "density_g_per_cm3": 8.81, "formation_energy_eV_per_atom": -0.425, "band_gap_eV": 0.0, "magnetic_order": "ferromagnetic", "net_spin_moment_μB_per_formula_unit": 2.4, "largest_atomic_spin_moment_μB": 2.11}, "structure": {"origin_choice": 2, "cell": {"a": 3.931, "c": 14.357}, "sites": [["U", "4a", 0, 0.75, 0.125], ["Si", "8e", 0, 0.25, 0.2929]], "relaxed_in": "r²SCAN+D4", "starting_structure": "a calculated one from the Materials Project", "before_relaxation": {"left_out_as_compressed": true, "compared_with": "the relaxed cell, which is over 3% larger"}}, "notes_on_the_results": {"notes": ["Relaxed USi₂: space group I4_1/amd, 6 atoms in the primitive cell, 18.48 Å³ per atom, 8.81 g/cm³", "Neighbours: U has 12 Si (8 at 3.02 and 4 at 3.11 Å). Si has 3 Si (2 at 2.32 and 1 at 2.36 Å) and 6 U (4 at 3.02 and 2 at 3.11 Å). The shortest U–U distance is 3.93 Å.", "Formation energy: −0.425 eV per atom, from α-U (space group Cmcm) and Si (space group Fd-3m).", "Magnetism: undecided, since an order that lay near or below parallel spins in rougher runs has no final run on this structure. The results here are for the lowest that has one, which is ferromagnetic, with a net moment of 2.40 μB per formula unit (μ₀M = 0.505 T). The moments within atomic spheres, whose radii are about 0.4 of each atom's shortest bond and so grow with it, are U 2.11 μB.", "This is the lowest state found from seven collinear starts. On the structure to which parallel spins first relaxed, rougher runs with fewer k-points give the states these energies in meV per U, by the share of U–U pairs that are opposed: parallel, 0; all at 3.92 Å and half at 4.11 Å, +0.3; half at 3.92 Å and 3/4 at 4.11 Å, +2.8; half at 3.92 Å and 1/4 at 4.11 Å, +3.0. With each relaxed and with the full k-points, the best other state lies 9.7 meV per U higher. The list leaves out further states, from +12.4 up.", "Parallel spins gain 28 meV per U by a distortion that changes the crystal's symmetry, to which an opposed order led. Much of that gain may come from another filling of the f orbitals, and not from the atoms' moves.", "That distortion strains the crystal by up to 1.0%, which is averaged out in the structure above.", "Another order, which lay 2.8 meV per U above parallel spins in the rougher runs, has no final run on this state's structure. So their lead may be smaller, and none is counted.", "Band gap (r²SCAN+D4): none, so it is a metal. The density of states at the Fermi level, averaged over about 0.1 eV, is 0.71 per eV per atom. Its spin polarisation is 16%, in favour of the majority spin. Spin–orbit coupling, which is left out, splits the 5f bands of uranium, and DFT can miss strong correlation in them, so the real states at the Fermi level may be quite different."], "on_the_method": {"caveats": ["Another order, which lay 2.8 meV per U above parallel spins in the rougher runs, has no final run on this state's structure. So their lead may be smaller, and none is counted."]}}, "run_times": {"this_calculation": ["r²SCAN+D4 single point, 7 runs (6 atoms): from 5 s (400 k-points, light settings) to 34 s (800 k-points, spin-polarised) on 4 vCPUs (AMD EPYC), summing to 2.1 min.", "r²SCAN+D4 single point, 10 runs (spin-polarised): from 21 s (12 atoms, 288 k-points, light settings) to 3.2 min (12 atoms, 200 k-points, light settings) on 16 vCPUs, summing to 13 min.", "r²SCAN+D4 relaxation, 6 runs (spin-polarised): from 28 s (6 atoms, 400 k-points, 6 steps) to 7.2 min (12 atoms, 180 k-points, 12 steps) on 16 vCPUs, summing to 21 min.", "r²SCAN+D4 relaxation, with its SCF unconverged, 2 runs (12 atoms, spin-polarised): 48 s (200 k-points) and 74 s (180 k-points) on 16 vCPUs (AMD EPYC).", "r²SCAN+D4 single point with band energies (6 atoms, 810 k-points, bands at 524 k-points, spin-polarised): 59 s on 16 vCPUs (AMD EPYC).", "Together these used 9.9 vCPU-hours."]}}